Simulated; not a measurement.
{"material": "amorphous Zr₅₃La₄₇ oxide", "nominal_atomic_percent": {"La": 17.0, "O": 63.83, "Zr": 19.17}, "how_its_cells_were_made": "The learned potential PET-MAD-S 1.6 cooled 6 melts of about 100 atoms (starting temperature 4100 to 4300 K) at 89 to 270 K/ps, with its pressure corrected to DFT's, to 45% of their starting temperature, and then to 300 K in a few ps. VASP, in r²SCAN+rVV10 without spin, then relaxed each glass's atoms and volume at 0 K. Springs kept the hot anions from pairing. So fast a quench leaves more disorder than a real glass has, and the composition may really crystallise or unmix.", "cells": 6, "density": {"method": "The volume that VASP's r²SCAN+rVV10 gave after the learned potential's quench.", "known_error": "It was 4% from the measured density (root mean square) in 45 oxide glasses and dense films.", "g_per_cm3": 5.76}, "thermal_conductivity": {"method": "Calculated by the harmonic theory of Allen and Feldman, in r²SCAN+rVV10 without spin, by our plane-wave PAW DFT code. That relaxed each cell's atoms again at its volume, to 0.003 eV/Å, and found its force constants by perturbation theory, at 500 eV and Γ. They were interpolated to 4×4×4 wavevectors, with the long-ranged forces of the Born charges. A mode's diffusivity sums its couplings to the others by the heat flux, and we gave that sum's delta function a Gaussian's standard deviation of 0.92 to 1 meV, which is four spacings of the lower half of the modes. The modes have Bose–Einstein statistics, and the structure is frozen at every temperature. Anharmonicity, the long free paths of sound waves, any electrons' heat and a film's interfaces are left out.", "known_error": "It usually reads low, and it failed its check on films. For about 55 bulk oxide glasses at room temperature, it gave a median 0.8 of the measured value, and 0.65 to 1.1 for eight in ten. About a quarter of those were measured as diffusivities, which we multiplied by our own heat capacities. For 19 oxide and nitride films the median was 0.8 too, but that range was 0.5 to 1.6, and it predicted the changes between one laboratory's films no better than assuming none. In–Zn and In–Ga–Zn oxides read 0.45 to 0.75, and no oxide of Hf or Zr could be checked. Other temperatures are nearly unchecked, and the cold values can be much lower still, as Si₃N₄'s was at 100 K.", "numerical_tests": "In tests on three to fourteen oxide cells each, other k-points, a higher cutoff or HSE06 moved the value at 300 K by under 2%. Twice the atoms moved Al₂O₃'s by 2%, and SiO₂'s by −1 ± 8%. VASP's force constants, with our own sum, agreed within 3% in two cells.", "cautions": ["Some of these results are doubtful; see the notes after them."], "at_300_k_w_per_m_k": 0.798, "its_standard_error_over_the_cells": 0.01, "by_cell_at_300_k_w_per_m_k": {"1": 0.801, "2": 0.776, "3": 0.807, "4": 0.767, "5": 0.861, "6": 0.778}, "thermal_diffusivity_at_300_k_mm2_per_s": 0.354, "by_temperature_w_per_m_k": {"100 K": 0.427, "150 K": 0.578, "200 K": 0.681, "250 K": 0.751, "300 K": 0.798, "400 K": 0.854, "500 K": 0.884, "600 K": 0.902}, "notes_on_the_results": {"cautions": ["In cell 5, the Bragg reflections are near or over our limit for a glass, so there may be some crystalline order.", "In cells 3 and 5, some interpolated modes away from Γ are imaginary, and are left out."]}}, "minimum_thermal_conductivity": {"method": "Cahill and Pohl's formula, for comparison, with the speeds of sound from Voigt's averages of VASP's r²SCAN+rVV10 elastic constants. For those a learned potential proposed how the ions follow a strain.", "known_error": "For about 75 oxides and nitrides, the value at 300 K was a median 1.0 times the measured one, and 0.7 to 1.6 for eight in ten. Such cells' Young's moduli average about a fifth under the measured ones, so the speeds are probably a tenth low.", "longitudinal_and_transverse_speeds_km_per_s": [5.03, 2.52], "at_300_k_w_per_m_k": 0.84, "at_high_temperature_w_per_m_k": 0.93}, "thermodynamics": {"method": "Our harmonic sums over the same r²SCAN+rVV10 modes of our DFT code, at constant volume.", "known_error": "They weren't checked against measurements. They leave out anharmonicity, expansion, the glass transition and the configurational entropy.", "heat_capacity_j_per_g_k": {"100 K": 0.177, "150 K": 0.26, "200 K": 0.32, "250 K": 0.362, "300 K": 0.391, "400 K": 0.426, "500 K": 0.445, "600 K": 0.457}, "vibrational_entropy_at_300_k_j_per_k_and_mole_of_atoms": 22.6, "zero_point_energy_mev_per_atom": 58.8}, "vibrations": {"method": "Our sums over the same harmonic r²SCAN+rVV10 modes and Allen–Feldman diffusivities of our DFT code, with the cells pooled. A participation ratio is 1 where all atoms share a mode's energy equally.", "known_error": "They weren't checked against measurements. In four cells of various glasses, VASP's wavenumbers agreed within about 5 cm⁻¹ (root mean square). So small a cell describes the lowest band poorly, and overstates a localised mode's participation ratio.", "columns": ["per cent of the modes", "their mean diffusivity in mm²/s", "per cent of the conductivity at 300 K", "their mean participation ratio at Γ", "per cent of the infrared intensity at Γ, by the Born charges of every cell"], "by_wavenumber_per_cm": {"0 to 50": [2.3, 0.833, 6.6, 0.19, 0.2], "50 to 100": [9.2, 0.505, 16.0, 0.24, 1.5], "100 to 150": [11.0, 0.425, 15.9, 0.32, 3.5], "150 to 200": [9.9, 0.364, 11.9, 0.39, 6.6], "200 to 250": [9.8, 0.299, 9.3, 0.42, 9.7], "250 to 300": [9.3, 0.289, 8.2, 0.41, 13.6], "300 to 350": [8.9, 0.309, 7.9, 0.39, 19.7], "350 to 400": [8.0, 0.306, 6.6, 0.36, 12.1], "400 to 450": [7.2, 0.285, 5.2, 0.33, 10.1], "450 to 500": [6.6, 0.278, 4.3, 0.29, 8.7], "500 to 550": [5.4, 0.284, 3.3, 0.29, 5.8], "550 to 600": [4.1, 0.275, 2.2, 0.29, 4.1], "600 to 650": [2.3, 0.255, 1.0, 0.26, 1.5], "650 to 700": [2.8, 0.208, 0.9, 0.2, 1.3], "700 to 750": [2.3, 0.171, 0.6, 0.13, 1.2], "750 to 800": [1.0, 0.053, 0.1, 0.05, 0.4]}}, "dielectric_response": {"method": "Perturbation theory in r²SCAN+rVV10 by our DFT code, on a shifted 2×2×2 mesh, with the ions' part from the harmonic modes at Γ. One soft mode can dominate that part in a cell, so these are medians over every cell.", "known_error": "These weren't themselves checked against measurements. In 356 oxide cells both constants were a median 2% above those of a method in VASP, whose static constant erred by about 25% against measured oxides. That one was 1.6 to 1.8 times too high for five of nine films with much La or Zr, and only 0.4 to 0.6 of the four highest measured constants, those of Nb₂O₅, SrTa₂O₆, LaLuO₃ and a bismuth borate.", "electronic_dielectric_constant": 4.34, "static_dielectric_constant": 25.0, "mean_born_charges_e": {"La": 4.2, "O": -2.61, "Zr": 4.96}}, "notes_on_the_results": {"remarks": ["1 of the 6 melts showed Bragg peaks at first, and ended amorphous only when cooled again, faster."]}, "run_times": ["r²SCAN+rVV10 relaxation, perturbation theory with a field and Allen–Feldman sums in our DFT code, 6 runs (97 to 102 atoms): 567 to 797 s each on 16 vCPUs (AMD EPYC)."]}